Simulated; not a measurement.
{"series": "The resistance of the Σ51 (551)[1-10] symmetric tilt boundary in cubic conductors", "what_changes": "the conductor, and with it any crystal structure and the boundary's lowest form, such as which element lies on its plane", "about": "These values are gathered from the members' own records, and the series may have further members that aren't given here. A pair of members is compared in the methods that have both. The methods disagree on it if two put it in opposite orders, each by more than any stated margin, and it's otherwise too close to tell if one is within that margin. Signs are counted likewise. A percentage is null where the mean size is within the margin. Agreement between methods doesn't show that they're right.", "quantities": [{"quantity": "the specific resistance at 300 K, in fΩ m²", "methods_and_checks": [{"for": ["Cu (fcc)", "Ag (fcc)", "Mo (bcc)", "Rh (fcc)"], "about": "Landauer transmission from plane-wave DFT, in r²SCAN, PBEsol and LAK (the meta-GGA of Lebeda, Aschebrock and Kümmel), across one flat, ordered boundary that r²SCAN relaxed from potentials' proposals. The resistance leaves out the perfect crystals' ballistic one. This method missed its lab check. As a share of what measured polycrystals show for each boundary crossed, which is itself uncertain by up to twofold, the median resistance of clean coincidence boundaries was about 90% in Al, 20% in Cu and 20% in Ni. Against less certain measurements it was about 50% in Au and 80% in Mo. Aluminium's coherent twin resisted 9 times as much as in its one measurement, in each of two programs. Earlier studies by this method missed too, as real boundaries in bulk metals resisted more than the calculated ones."}, {"for": ["Au (fcc)", "Ir (fcc)", "W (bcc)"], "about": "Landauer transmission from plane-wave DFT, in r²SCAN, PBEsol, LAK (the meta-GGA of Lebeda, Aschebrock and Kümmel) and PBEsol+SOC (with spin–orbit coupling), across one flat, ordered boundary that r²SCAN relaxed from potentials' proposals. The resistance leaves out the perfect crystals' ballistic one. This method missed its lab check. As a share of what measured polycrystals show for each boundary crossed, which is itself uncertain by up to twofold, the median resistance of clean coincidence boundaries was about 90% in Al, 20% in Cu and 20% in Ni. Against less certain measurements it was about 50% in Au and 80% in Mo. Aluminium's coherent twin resisted 9 times as much as in its one measurement, in each of two programs. Earlier studies by this method missed too, as real boundaries in bulk metals resisted more than the calculated ones."}, {"for": ["Co (fcc)", "Ni (fcc)"], "about": "The resistance leaves out the perfect crystals' ballistic one. In a magnet each spin's resistance is found alone, and the two are combined in parallel. This method missed its lab check. As a share of what measured polycrystals show for each boundary crossed, which is itself uncertain by up to twofold, the median resistance of clean coincidence boundaries was about 90% in Al, 20% in Cu and 20% in Ni. Against less certain measurements it was about 50% in Au and 80% in Mo. Aluminium's coherent twin resisted 9 times as much as in its one measurement, in each of two programs. Earlier studies by this method missed too, as real boundaries in bulk metals resisted more than the calculated ones."}, {"for": ["CoAl (CsCl type)"], "about": "The resistance leaves out the perfect crystals' ballistic one. We found no usable measurement of the resistance of a boundary or fault in such a compound. On elemental metals' clean boundaries this method missed its lab check, as in earlier studies, since real polycrystals resisted up to several times as much."}, {"for": ["CoSi2 (fluorite)", "IrAl (CsCl type)", "NiAl (CsCl type)", "NiSi2 (fluorite)", "RhAl (CsCl type)", "RuAl (CsCl type)", "TiC (rock salt)", "ZrN (rock salt)"], "about": "Landauer transmission from plane-wave DFT, in r²SCAN, PBEsol and LAK (the meta-GGA of Lebeda, Aschebrock and Kümmel), across one flat, ordered boundary that r²SCAN relaxed from potentials' proposals. The resistance leaves out the perfect crystals' ballistic one. We found no usable measurement of the resistance of a boundary or fault in such a compound. On elemental metals' clean boundaries this method missed its lab check, as in earlier studies, since real polycrystals resisted up to several times as much."}, {"for": ["HfN (rock salt)", "TaC (rock salt)"], "about": "Landauer transmission from plane-wave DFT, in r²SCAN, PBEsol, LAK (the meta-GGA of Lebeda, Aschebrock and Kümmel) and PBEsol+SOC (with spin–orbit coupling), across one flat, ordered boundary that r²SCAN relaxed from potentials' proposals. The resistance leaves out the perfect crystals' ballistic one. We found no usable measurement of the resistance of a boundary or fault in such a compound. On elemental metals' clean boundaries this method missed its lab check, as in earlier studies, since real polycrystals resisted up to several times as much."}, {"for": ["Pd (fcc)"], "about": "The resistance leaves out the perfect crystals' ballistic one. This method missed its lab check. As a share of what measured polycrystals show for each boundary crossed, which is itself uncertain by up to twofold, the median resistance of clean coincidence boundaries was about 90% in Al, 20% in Cu and 20% in Ni. Against less certain measurements it was about 50% in Au and 80% in Mo. Aluminium's coherent twin resisted 9 times as much as in its one measurement, in each of two programs. Earlier studies by this method missed too, as real boundaries in bulk metals resisted more than the calculated ones."}, {"for": ["Pt (fcc)"], "about": "The resistance leaves out the perfect crystals' ballistic one. This method missed its lab check. As a share of what measured polycrystals show for each boundary crossed, which is itself uncertain by up to twofold, the median resistance of clean coincidence boundaries was about 90% in Al, 20% in Cu and 20% in Ni. Against less certain measurements it was about 50% in Au and 80% in Mo. Aluminium's coherent twin resisted 9 times as much as in its one measurement, in each of two programs. Earlier studies by this method missed too, as real boundaries in bulk metals resisted more than the calculated ones."}, {"for": ["TiN (rock salt)"], "about": "Landauer transmission from plane-wave DFT, in r²SCAN, PBEsol and LDA, across one flat, ordered boundary that r²SCAN relaxed from potentials' proposals. The resistance leaves out the perfect crystals' ballistic one. We found no usable measurement of the resistance of a boundary or fault in such a compound. On elemental metals' clean boundaries this method missed its lab check, as in earlier studies, since real polycrystals resisted up to several times as much."}], "members": [{"member": "Cu (fcc)", "r²SCAN": 0.123, "PBEsol": 0.122, "LAK": 0.125}, {"member": "Ag (fcc)", "r²SCAN": 0.129, "PBEsol": 0.138, "LAK": 0.125}, {"member": "Au (fcc)", "note": "Few or none of the search's random starts led straight to this form, so a lower one may well exist.", "r²SCAN": 0.153, "PBEsol": 0.16, "LAK": 0.147, "PBEsol+SOC": 0.174}, {"member": "Co (fcc)"}, {"member": "CoAl (CsCl type)"}, {"member": "CoSi2 (fluorite)", "note": "Its disturbed atoms lie in separate layers, or spread over more than 9 Å, so it may include a fault beside the named boundary, and its values are those of the whole. Few or none of the search's random starts led straight to this form, so a lower one may well exist. The bicrystal in which it was searched was distorted even in its grains' middles, so thicker grains may have another form.", "r²SCAN": 2.12, "PBEsol": 2.02, "LAK": 2.22}, {"member": "HfN (rock salt)", "note": "Few or none of the search's random starts led straight to this form, so a lower one may well exist. In the transmission's longer slab r²SCAN leaves a force of 0.29 eV/Å on a relaxed atom.", "r²SCAN": 0.852, "PBEsol": 0.826, "LAK": 0.851, "PBEsol+SOC": 0.831}, {"member": "Ir (fcc)", "r²SCAN": 0.59, "PBEsol": 0.575, "LAK": 0.621, "PBEsol+SOC": 0.635}, {"member": "IrAl (CsCl type)", "note": "In r²SCAN, PBEsol and LAK: a crystal's potential in the slab strays from its bulk's by over 0.15 eV somewhere, so the slab may be too short. In the transmission's longer slab r²SCAN leaves a force of 0.17 eV/Å on a relaxed atom.", "r²SCAN": 7.05, "PBEsol": 6.57, "LAK": 8.72}, {"member": "Mo (bcc)", "note": "In the transmission's longer slab r²SCAN leaves a force of 0.11 eV/Å on a relaxed atom.", "r²SCAN": 0.712, "PBEsol": 0.677, "LAK": 0.759}, {"member": "Ni (fcc)"}, {"member": "NiAl (CsCl type)", "note": "The bicrystal in which it was searched was distorted even in its grains' middles, so thicker grains may have another form.", "r²SCAN": 0.467, "PBEsol": 0.451, "LAK": 0.487}, {"member": "NiSi2 (fluorite)", "note": "In the transmission's longer slab r²SCAN leaves a force of 0.12 eV/Å on a relaxed atom.", "r²SCAN": 1.89, "PBEsol": 1.6, "LAK": 2.12}, {"member": "Pd (fcc)"}, {"member": "Pt (fcc)"}, {"member": "Rh (fcc)", "r²SCAN": 0.412, "PBEsol": 0.418, "LAK": 0.4}, {"member": "RhAl (CsCl type)", "r²SCAN": 2.89, "PBEsol": 2.74, "LAK": 3.23}, {"member": "RuAl (CsCl type)", "r²SCAN": 0.516, "PBEsol": 0.496, "LAK": 0.543}, {"member": "TaC (rock salt)", "note": "In the transmission's longer slab r²SCAN leaves a force of 0.34 eV/Å on a relaxed atom.", "r²SCAN": 0.891, "PBEsol": 0.899, "LAK": 0.86, "PBEsol+SOC": 0.902}, {"member": "TiC (rock salt)", "r²SCAN": 8.69, "PBEsol": 8.52, "LAK": 8.62}, {"member": "TiN (rock salt)", "note": "In PBEsol and LDA: the program warned of lost moment. In the transmission's longer slab r²SCAN leaves a force of 0.22 eV/Å on a relaxed atom.", "r²SCAN": 0.507, "PBEsol": 0.529, "LDA": 0.534}, {"member": "W (bcc)", "r²SCAN": 1.22, "PBEsol": 1.09, "LAK": 1.52, "PBEsol+SOC": 1.28}, {"member": "ZrN (rock salt)", "note": "In the transmission's longer slab r²SCAN leaves a force of 0.34 eV/Å on a relaxed atom.", "r²SCAN": 0.644, "PBEsol": 0.634, "LAK": 0.643}]}]}